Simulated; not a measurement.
{"formula": "RbBaF6", "space_group": "Pm-3", "property": "Bader charges", "method": {"name": "r²SCAN, with Bader's analysis of the density", "program": "our DFT code", "known_error": "In our tests on over 100 crystals, our DFT code's and VASP's mean charges of an element differed by 0.01 e in the median, and by about 0.3 e at most, in perchlorates, where our DFT code's match a calculation with all the electrons."}, "notes": ["A Bader charge is not an oxidation state: in a salt it's usually smaller, and in an alloy it also counts how the atoms share the space.", "Our own script averages the atoms' charges, and gives any maximum of the density on a bond between two like atoms of a non-metal or metalloid to those atoms.", "The remaining notes are on the crystal's structure and ground state.", "Where the moments lie on non-metals, the gap in r²SCAN can be far narrower than a hybrid functional's.", "r²SCAN can choose the wrong magnetic order, or give one to a crystal that really has none."], "values": {"mean_charges_e": {"Rb": 0.93, "Ba": 1.75, "F": -0.45}, "mean_basin_volumes_Å3": {"Rb": 24.6, "Ba": 21.7, "F": 14.8}}, "structure": {"cell": {"a": 5.133}, "sites": [["Rb", "1a", 0, 0, 0], ["Ba", "1b", 0.5, 0.5, 0.5], ["F", "6f", 0.3087, 0, 0.5]], "relaxed_in": "r²SCAN", "starting_structure": "a calculated one from the Alexandria database"}, "ground_state": {"method": "r²SCAN", "program": "our DFT code", "energy_above_hull_meV_per_atom": 0, "magnetic_order": "antiferromagnetic"}, "run_times": {"this_property": ["Our DFT code, r²SCAN single point with Bader charges (16 atoms, 5×5×5 k-mesh, spin-polarised): 10 s on 16 vCPUs (Intel Xeon)."]}}